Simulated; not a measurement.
{"formula": "Ag3SbS3", "space_group": "R3c", "property": "dielectric response", "method": {"name": "r²SCAN perturbation theory, at 0 K", "program": "dft", "known_error": "In our tests against measurements, in r²SCAN, electronic permittivities over 5, in transition metals' compounds, were typically 16% too high (12 crystals)."}, "notes": ["In our tests on crystals that have gaps under 1.5 eV and no Pb or Bi, the electronic permittivity was up to 40% off.", "The indices and the reflectance, at normal incidence, hold well below the gap and above the vibrations, and the polarisability is by Clausius and Mossotti's relation. A single permittivity is a mean over directions, and the single index and the reflectance follow from the mean electronic permittivity. The principal indices are listed lowest first, and the birefringence is their spread.", "Tensors have x along a and y in the plane of a and b, and a Born tensor is that of the atom at its site's listed position, with a row for each direction of the field.", "The listed frequencies are harmonic, at Γ and transverse, with each degenerate set given once. Stability away from Γ wasn't calculated.", "The values leave out spin–orbit coupling.", "The remaining notes are on the crystal's structure and ground state.", "A real form can lie above another if it is made at high pressure or temperature. DFT can also misrank two forms, as r²SCAN puts rutile above anatase, and hcp Co above bcc.", "r²SCAN puts Cu's and Ag's filled d levels too high, so such a compound's gap is typically 0.6 to 1.1 eV too narrow, and can close."], "caution": "Some of these results are doubtful; see the notes after them.", "structure": {"cell": {"a": 10.931, "c": 9.261}, "sites": [["Ag", "18b", 0.0415, 0.4139, 0], ["Sb", "6a", 0, 0, 0.1333], ["S", "18b", 0.2135, 0.441, 0.6656]], "relaxed_in": "r²SCAN", "starting_structure": "a measured one from the Crystallography Open Database"}, "values": {"static_permittivity": null, "electronic_permittivity": 7.9, "ionic_permittivity": null, "refractive_index": 2.81, "principal_refractive_indices": [2.684, 2.873, 2.873], "birefringence": 0.19, "reflectance_below_the_gap": 0.226, "electronic_polarisability_Å3_per_formula_unit": 26.6, "static_permittivity_tensor": null, "electronic_permittivity_tensor": [[8.26, 0, 0], [0, 8.26, 0], [0, 0, 7.2]], "born_charges_e": [{"site": "Ag", "mean": 0.9, "tensor": [[0.77, -0.09, 0.23], [-0.03, 1.09, 0.02], [0.21, 0.16, 0.85]]}, {"site": "Sb", "mean": 2.64, "tensor": [[3.03, -0.18, 0], [0.18, 3.03, 0], [0, 0, 1.87]]}, {"site": "S", "mean": -1.78, "tensor": [[-1.26, -0.02, 0.04], [-0.07, -2.62, -0.8], [0.18, -0.41, -1.47]]}], "infrared_active_frequencies_cm-1": [15, 31, 33, 38, 45, 45, 62, 88, 103, 115, 188, 229, 233, 243, 268, 269, 299, 316, 319], "permittivity_that_each_adds": null, "other_optical_frequencies_cm-1": [18, 43, 54, 124, 235, 266, 335], "highest_polar_longitudinal_frequency_cm-1": 330}, "measured": ["The measured highest infrared-active phonon that isn't an LO mode is 322 cm⁻¹, seen as a shoulder, at liquid-nitrogen temperature, by infrared spectroscopy, on a powder in a CsI pellet (Soptrajanov et al., Neues Jahrbuch für Mineralogie, Abhandlungen, 1993).", "The measured refractive index is 2.88, for light of 671 nm polarised along c (quoted by Fleischer et al., U.S. Geological Survey Bulletin 1627, 1984).", "The measured refractive index is 3.08, for light of 671 nm polarised in the basal plane (quoted by Fleischer et al., U.S. Geological Survey Bulletin 1627, 1984).", "A measured frequency includes anharmonicity, which a harmonic one leaves out, and a mode that the measurement doesn't see can lie higher.", "An index that is measured with visible or near-infrared light lies above its long-wavelength limit, and the more so the nearer the light is to the gap.", "Measured: refractive index 3.1 (pyrargyrite, at 589 nm).", "Measured: size of the birefringence 0.203 (pyrargyrite, at 589 nm).", "Measured: size of the birefringence 0.2 (pyrargyrite, single crystal, at 589 nm)."], "ground_state": {"method": "r²SCAN", "program": "dft", "energy_above_hull_meV_per_atom": 9, "magnetic_order": "none"}, "notes_on_the_results": {"notes": ["The static permittivity is too unsure to count as a result. A polar vibration, at 15 cm⁻¹, is too near zero to tell whether the crystal would distort, since for such a vibration a real frequency under 20 cm⁻¹ can't be told from an imaginary one. As calculated, the static permittivity would be 20.8 in the plane of a and b and 10.5 along c, with a mean of 17.4. The polar vibrations' mean frequency, weighted by what each adds and taken over inverse squares, is only roughly 19 cm⁻¹.", "The lowest optical vibration's kinetic energy is 89% Ag, and the highest one's 86% S and 11% Sb.", "The remaining notes are on the crystal's structure and ground state.", "Its cell's c ends 6% longer than in the measured structure from which it began, which is beyond the usual error.", "The crystal lies 9 meV per atom above another structure of this formula, a measured one (COD 9009268) in space group P2_1/c."]}, "run_times": {"this_property": ["r²SCAN DFPT Γ-point phonons, permittivity and Born charges with their ground state (14 atoms, 54 k-points, further k-points of its own for the field's response): 65 s on 16 vCPUs (AMD EPYC).", "r²SCAN DFPT Γ-point phonons with their ground state (14 atoms, 176 k-points): 2.5 min on 16 vCPUs (AMD EPYC).", "Together these used 57 vCPU-minutes."]}}